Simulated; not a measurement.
{"formula": "C6H12N2O8S3Zn", "space_group": "P2_1", "property": "Bader charges", "method": {"name": "r²SCAN+rVV10, with Bader's analysis of the density", "program": "our DFT code", "known_error": "In our tests on over 100 crystals, our DFT code's and VASP's mean charges of an element differed by 0.01 e in the median, and by about 0.3 e at most, in perchlorates, where our DFT code's match a calculation with all the electrons."}, "notes": ["Sites are numbered by element in the order of the structure's list, and are given only where an element's atoms differ by 0.05 e or more.", "A Bader charge is not an oxidation state: in a salt it's usually smaller, and in an alloy it also counts how the atoms share the space.", "Our own script averages the atoms' charges, and gives any maximum of the density on a bond between two like atoms of a non-metal or metalloid to those atoms.", "The remaining notes are on the crystal's structure and ground state.", "The gap in r²SCAN+rVV10 is typically 20 to 30% too narrow, by our tests."], "structure": {"cell": {"a": 5.028, "b": 9.169, "c": 13.575, "beta": 94.44}, "sites": [["N", "2a", 0.0638, 0, 0.2946], ["N", "2a", 0.1181, 0.5672, 0.6506], ["H", "2a", 0.0386, 0.5691, 0.9484], ["H", "2a", 0.0597, 0.077, 0.1652], ["H", "2a", 0.1814, 0.1164, 0.8785], ["H", "2a", 0.2243, 0.0412, 0.7783], ["H", "2a", 0.329, 0.3914, 0.0159], ["H", "2a", 0.3019, 0.6879, 0.735], ["H", "2a", 0.3025, 0.509, 0.0939], ["H", "2a", 0.3699, 0.3095, 0.4272], ["H", "2a", 0.3293, 0.3323, 0.8354], ["H", "2a", 0.455, 0.9773, 0.1864], ["H", "2a", 0.4454, 0.9311, 0.6404], ["H", "2a", 0.4463, 0.2781, 0.2193], ["Zn", "2a", 0.1135, 0.8318, 0.8833], ["C", "2a", 0.1583, 0.8793, 0.3354], ["C", "2a", 0.132, 0.4348, 0.3188], ["C", "2a", 0.1603, 0.4958, 0.5699], ["C", "2a", 0.2733, 0.8105, 0.0923], ["C", "2a", 0.3688, 0.4193, 0.3956], ["C", "2a", 0.4653, 0.8588, 0.1784], ["O", "2a", 0.0495, 0.7624, 0.1066], ["O", "2a", 0.061, 0.0139, 0.666], ["O", "2a", 0.0595, 0.1293, 0.1019], ["O", "2a", 0.1572, 0.3585, 0.2417], ["O", "2a", 0.1934, 0.4527, 0.0455], ["O", "2a", 0.2869, 0.0399, 0.8497], ["O", "2a", 0.3631, 0.8281, 0.0076], ["O", "2a", 0.3833, 0.7332, 0.7958], ["S", "2a", 0.0243, 0.8373, 0.4463], ["S", "2a", 0.4058, 0.7706, 0.293], ["S", "2a", 0.3981, 0.5528, 0.4927]], "relaxed_in": "r²SCAN+rVV10", "starting_structure": "a measured one from the Crystallography Open Database"}, "values": {"mean_charges_e": {"N": -0.78, "H": 0.46, "Zn": 1.44, "C": 0.63, "O": -1.26, "S": 0.28}, "charges_of_unlike_sites_e": {"H1": 0.64, "H2": 0.62, "H3": 0.64, "H4": 0.63, "H5": 0.65, "H6": 0.62, "H7": 0.61, "H8": 0.09, "H9": 0.12, "H10": 0.13, "H11": 0.15, "H12": 0.65, "C1": 0.3, "C2": 1.77, "C3": 0.3, "C4": 1.76, "C5": -0.16, "C6": -0.16, "O1": -1.29, "O2": -1.27, "O3": -1.24, "O4": -1.27, "O5": -1.23, "O6": -1.25, "O7": -1.26, "O8": -1.27, "S1": 0.36, "S2": 0.26, "S3": 0.23}, "mean_basin_volumes_Å3": {"N": 14.0, "H": 2.9, "Zn": 8.9, "C": 7.3, "O": 16.0, "S": 22.3}}, "ground_state": {"method": "r²SCAN+rVV10", "program": "our DFT code", "energy_above_hull_meV_per_atom": 173, "magnetic_order": "none"}, "notes_on_the_results": {"notes": ["The remaining notes are on the crystal's structure and ground state.", "Its volume ends 6% smaller than in the measured structure from which it began. The calculation leaves out thermal and zero-point expansion."]}, "run_times": {"this_property": ["Our DFT code, r²SCAN+rVV10 single point with Bader charges (64 atoms, 72 k-points): 51 s on 16 vCPUs (AMD EPYC)."]}}